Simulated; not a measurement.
{"formula": "La2Ru3Al", "space_group": "P6_3/mmc", "property": "optical response and colour of a metal", "method": {"name": "r²SCAN", "program": "dft", "known_error": "In our tests on 21 metals, its reflectance near 633 nm missed the measured one by 4 percentage points in the median, but by 19 to 28 in copper, TiN and AuAl₂, and in an earlier test by 38 in VN."}, "notes": ["The spectrum is that of independent particles, without local fields or spin–orbit coupling. The free electrons' damping isn't calculated, but taken as 0.1 eV. The transitions between bands are smeared by 0.1 eV, and their lifetimes, which would smooth peaks and dips, are left out.", "A reflectance is a flat surface's at normal incidence, and the colour is that of its mirror reflection in daylight. They and ε are means over polarisations. The film is free-standing and has that mean ε, and the sunlight is AM1.5G. The sphere is far smaller than the wavelength, and a value for a range is a mean over photon energy.", "These are the figures of the magnetic order that is given, and can change much with that order. The plasma energy and colour can be far off if the moments are false. r²SCAN misplaces the f levels of La, so the transitions from or to them are unreliable.", "The lowest plasmon is taken as the first energy at which ε₁ rises through zero with an ε₂ under 2, or under 5 if that zero is sharp. The strongest peak of energy loss can lie far higher. Over 8 eV ε₁ often grazes zero, so the plasmon can be many eV wide, and another zero could have counted. Its energy hasn't been tested against measurement.", "The remaining notes are on the crystal's structure and ground state.", "r²SCAN can give a metal moments that are too large, or that the real one lacks, and can choose the wrong order."], "caution": "The crystal's structure or ground state is in some doubt; see the notes after the results.", "values": {"unscreened_plasma_energy_of_free_electrons_eV": 3.46, "least_unscreened_plasma_energy_over_polarisations_eV": 3.1, "polarisation_of_plasmon_and_onset": "across c", "lowest_plasmon_eV": 12.82, "interband_onset_eV": null, "reflectance_percent": {"450 nm": 57, "550 nm": 63, "633 nm": 61, "650 nm": 61}, "permittivity_at_633_nm": {"ε1": -1.7, "ε2": 27}, "interband_ε2": {"0.5 eV": 82, "0.75 eV": 61, "1 eV": 55, "1.25 eV": 47, "1.5 eV": 34, "2 eV": 27, "3 eV": 17, "5 eV": 8.7}, "plasmonic_quality_−ε1/ε2_at_633_nm": 0.06, "colour_CIELAB": {"L*": 83, "a*": -1, "b*": 4, "C*": 4}, "sunlight_absorbed_by_an_opaque_piece_percent": 36, "daylight_through_a_10_nm_film_percent": 17, "width_of_hyperbolic_range_eV": 0.0, "absorption_of_a_small_sphere_in_water_um2_per_um3": {"400 to 700 nm": 13, "700 to 1350 nm": 3.6}, "mean_interband_ε2_from_800_to_2500_nm": 54}, "structure": {"cell": {"a": 5.557, "c": 8.646}, "sites": [["La", "4f", "1/3", "2/3", 0.0703], ["Ru", "6h", 0.8326, 0.6652, 0.25], ["Al", "2a", 0, 0, 0]], "relaxed_in": "r²SCAN", "starting_structure": "a calculated one from the Open Quantum Materials Database"}, "ground_state": {"method": "r²SCAN", "program": "dft", "energy_above_hull_meV_per_atom": 93, "magnetic_order": "ferromagnetic", "kind_of_order_is_decided_in_this_method": false}, "notes_on_the_results": {"notes": ["The free electrons' plasma energy is 3.46 eV (3.6 across c and 3.1 along c). The plasmon is given for light polarised across c, where the crystal conducts best. With the transitions between bands, the lowest plasmon lies at 12.82 eV, where that polarisation's ε₁ rises through zero and ε₂, with the free electrons' part, is 1.4.", "For light polarised across c, the ε₂ of the transitions between bands is already over 1 at 0.3 eV, the lowest energy that is looked at, so no onset is given. A clear window, in which it stays under 1 just above the plasmon, is looked for only where the plasmon lies under 5 eV.", "At 633 nm, by axis, ε is −7.1 + 24i across c and 9.2 + 33i along c. Depending on the polarisation, it reflects 63% across c and 58% along c, a contrast of 5 points.", "The absorption of a small sphere of it in water has no strong, clear peak between 0.5 and 5 eV, but rises to 59 μm² per μm³ by 5 eV. The sphere's plasmon needs ε₁ near −3.5 and a small ε₂.", "From 0.61 eV to 2.23 eV, ε₁ is negative for one polarisation and positive for another. But to count as hyperbolic it has to be larger in size than ε₂ in both, and no such range is 0.05 eV wide. Within that stretch it comes nearest at 1.80 eV, where ε is −9.1 + 25i across c and 8.9 + 31i along c.", "The remaining notes are on the crystal's structure and ground state.", "The magnetic order is undecided, since the lowest states are too close to rank with confidence.", "The ground state leaves out spin–orbit coupling, which is strong on Ru, and can change or remove the moments, and with them the order and any gap."]}, "run_times": {"this_property": ["r²SCAN single point with independent-particle optics (12 atoms, 486 k-points, 221 bands, k·p interpolation between the k-points, spin-polarised): 1.9 min on 16 vCPUs (AMD EPYC)."]}}